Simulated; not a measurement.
{"formula": "Ta5VIr2", "space_group": "P-4m2", "property": "electric field gradients and quadrupole couplings", "method": {"name": "r²SCAN", "program": "dft", "known_error": "These runs use's own PAW data, which differ from the ground state's."}, "notes": ["The gradients are for atoms at rest. Vzz is the tensor's principal value of largest size. A coupling is the size of eQVzz/h, for the isotope's tabulated quadrupole moment Q (Stone, IAEA, INDC(NDS)-0833, 2021). A site's number counts its element's sites in the structure's order.", "Spin–orbit coupling is left out, which can move the gradients at and beside Ta and Ir. In our tests it moved some heavy elements' by next to nothing, and Bi's in Bi₂Se₃ by over half."], "caution": "Some of these results are doubtful; see the notes after them.", "values": {"sites": {"Ta1": {"Vzz_1e21_V_per_m2": 13.1, "asymmetry": 0.0, "isotope": "181Ta", "quadrupole_coupling_size_MHz": 1006, "highest_NQR_line_MHz": 216}, "Ta2": {"Vzz_1e21_V_per_m2": 15.6, "asymmetry": 0.48, "isotope": "181Ta", "quadrupole_coupling_size_MHz": 1195, "highest_NQR_line_MHz": 250}, "V": {"Vzz_1e21_V_per_m2": -1.6, "asymmetry": 0.0, "isotope": "51V", "quadrupole_coupling_size_MHz": 2.01, "highest_NQR_line_MHz": 0.43}, "Ir": {"Vzz_1e21_V_per_m2": 5.09, "asymmetry": 0.11, "Vzz_axis": "at right angles to c", "isotope": "191Ir", "quadrupole_coupling_size_MHz": 100, "highest_NQR_line_MHz": 50.3}}}, "structure": {"cell": {"a": 5.108, "c": 5.041}, "sites": [["Ta", "1a", 0, 0, 0], ["Ta", "4k", 0.2496, 0.5, 0.2526], ["V", "1d", 0, 0, 0.5], ["Ir", "2g", 0, 0.5, 0.7499]], "relaxed_in": "r²SCAN", "starting_structure": "a calculated one from the Open Quantum Materials Database"}, "ground_state": {"method": "r²SCAN", "program": "dft", "energy_above_hull_meV_per_atom": 27, "magnetic_order": "none"}, "notes_on_the_results": {"notes": ["Among the atoms of Ir, Vzz lies along 2 different directions.", "By Löwdin's projections in the DFT code, Ir's d orbitals hold 7.80 electrons, and dxy + dx²−y² − (dxz + dyz)/2 − dz² is 0.00, with z along the axis of Vzz. These counts move charge from anions to cations, so they compare only between sites with like neighbours, and to about 0.03 electron. A positive imbalance makes Vzz more positive, but uneven p orbitals, which aren't counted, often outweigh it.", "The gradient at Ir is less sure than the known error says.", "At Ta1, Ta2 and V, a coarser mesh of k-points may change the gradient by up to a quarter, or by 0.04 × 10²¹ V/m² where it is small."]}, "run_times": {"this_property": ["r²SCAN single point with electric field gradients (8 atoms, 2,816 k-points): 3.6 min on 4 vCPUs (Intel Xeon).", "r²SCAN single point with electric field gradients on a coarser k-mesh as a check (8 atoms, 1,400 k-points): 55 s on 4 vCPUs (Intel Xeon).", "r²SCAN single point (8 atoms, 640 k-points): 24 s on 4 vCPUs (AMD EPYC).", "Together these used 20 vCPU-minutes."]}}